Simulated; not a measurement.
{"formula": "Pb2AuNpO8", "space_group": "C2/m", "property": "Mössbauer parameters", "of": {"nucleus": "237Np"}, "method": {"name": "r²SCAN", "program": "dft", "known_error": "In our tests its isomer shifts missed 6 measured ones by 6 mm/s on average, of a range of 92."}, "notes": ["The parameters are for atoms at rest. They are calculated with harder PAW data than usual. Velocities are for the γ ray of 59.54 keV. The coupling is eQVzz, for the ground level's tabulated quadrupole moment Q of +3886 mb (Stone, IAEA, INDC(NDS)-0833, 2021).", "The isomer shift is against NpAl₂, from the density at the nucleus by a straight line that is fitted to the measured shifts of 6 sites. So few sites, of which only one is in a metal, make the known error itself unsure. The one of Np(VI) was missed by 16 mm/s when it was left out of the fit. We haven't compared this nucleus's calculated couplings with measured ones.", "Spin–orbit coupling is left out, which can move the gradients at and beside Pb, Au and Np. In our tests it moved some heavy elements' by next to nothing, and Bi's in Bi₂Se₃ by over half.", "The gradients are those of the magnetic state, whose order, uneven filling of the orbitals or slight distortion can give a site a gradient or an asymmetry that the structure's symmetry forbids.", "The line was fitted to shifts from −57 to +35 mm/s, so one outside that range may be further off.", "The remaining notes are on the crystal's structure and ground state.", "A partly filled 5f shell has several states in r²SCAN, and a calculation can end in one that is up to 0.1 eV per atom above the lowest, with another gap and another ranking of the magnetic orders.", "The ground state's moments on neptunium are the spins alone, without the orbital moments that spin–orbit coupling brings. The real moments on neptunium, and their order, may be quite different, or they may vanish.", "r²SCAN puts the filled 5f levels of neptunium too high and the empty ones too low, which can close a gap, and then makes its magnetic order unreliable.", "Without a U, r²SCAN can turn an insulating oxide or halide with moments into a metal.", "r²SCAN can give a metal moments that are too large, or that the real one lacks, and can choose the wrong order."], "caution": "The crystal's structure or ground state is in some doubt; see the notes after the results.", "structure": {"cell": {"a": 7.356, "b": 6.939, "c": 6.941, "beta": 97.67}, "sites": [["Pb", "4i", 0.4682, 0, 0.2424], ["Au", "2a", 0, 0, 0], ["Np", "2c", 0, 0, 0.5], ["O", "4g", 0, 0.295, 0], ["O", "4h", 0, 0.3067, 0.5], ["O", "4i", 0.1659, 0, 0.2516], ["O", "4i", 0.2115, 0, 0.6808]], "relaxed_in": "r²SCAN", "starting_structure": "a calculated one from the Alexandria database"}, "values": {"sites": {"Np": {"isomer_shift_mm_per_s": -58, "quadrupole_coupling_mm_per_s": null}}}, "ground_state": {"method": "r²SCAN", "program": "dft", "energy_above_hull_meV_per_atom": 85, "magnetic_order": "ferromagnetic", "kind_of_order_is_decided_in_this_method": false}, "notes_on_the_results": {"notes": ["At Np the calculation gives a quadrupole coupling eQVzz of +136.10 mm/s, from Vzz = +69.6 towards a neighbouring O and η = 0.46, with Vzz in 10²¹ V/m².", "No quadrupole coupling is given as a value, since the f shell may be partly filled, and this calculation can't be relied on for which of its orbitals are filled.", "No hyperfine field is given, since at Np it usually comes mostly from the 5f electrons' orbital moment, which needs spin–orbit coupling.", "The remaining notes are on the crystal's structure and ground state.", "The magnetic order is undecided, since the lowest states are too close to rank with confidence."]}, "run_times": {"this_property": ["r²SCAN single point with electric field gradients, 2 runs (12 atoms, spin-polarised, 800 eV cutoff): 2.8 min (576 k-points) and 5.7 min (1,080 k-points) on 16 vCPUs (Intel Xeon)."]}}